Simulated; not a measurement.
{"formula": "Ba2IrCuGa6", "space_group": "R-3m", "property": "Mössbauer parameters", "of": {"nucleus": "193Ir"}, "method": {"name": "r²SCAN", "program": "dft", "known_error": "These runs use's own PAW data, which differ from the ground state's."}, "notes": ["Spin–orbit coupling is left out, which can move the gradients at and beside Ir. In our tests it moved some heavy elements' by next to nothing, and Bi's in Bi₂Se₃ by over half."], "values": {"sites": {"Ir": {"isomer_shift_mm_per_s": -0.04, "quadrupole_splitting_mm_per_s": 1.33, "Vzz_1e21_V_per_m2": 8.62, "asymmetry": 0.01, "Vzz_axis": "along c"}}}, "structure": {"cell": {"a": 6.583, "c": 17.648}, "sites": [["Ba", "6c", 0, 0, 0.2059], ["Ir", "3a", 0, 0, 0], ["Cu", "3b", 0, 0, 0.5], ["Ga", "18h", 0.1329, 0.8671, 0.614]], "relaxed_in": "r²SCAN", "starting_structure": "a calculated one from the Alexandria database"}, "ground_state": {"method": "r²SCAN", "program": "dft", "energy_above_hull_meV_per_atom": 64, "magnetic_order": "none"}, "notes_on_the_results": {"notes": ["The parameters are for atoms at rest. Velocities are for the γ ray of 73 keV. The splitting has the sign of eQVzz, for the ground level's tabulated quadrupole moment Q of +751 mb (Stone, IAEA, INDC(NDS)-0833, 2021).", "By Löwdin's projections in the DFT code, Ir's d orbitals hold 8.13 electrons, and dxy + dx²−y² − (dxz + dyz)/2 − dz² is −0.11, with z along the axis of Vzz. These counts move charge from anions to cations, so they compare only between sites with like neighbours, and to about 0.03 electron. A positive imbalance makes Vzz more positive, but uneven p orbitals, which aren't counted, often outweigh it.", "The isomer shift is against Ir metal, from the density at the nucleus by a straight line that is fitted to the measured shifts of 7 sites. So few sites make the known error itself unsure, and five of them are complex ions, which we calculated in salts of our own choice.", "The remaining notes are on the crystal's structure and ground state.", "The crystal's relaxation began in space group C2/m with 10 atoms in the primitive cell, and ended within 0.03 Å of the higher symmetry of space group R-3m."]}, "run_times": {"this_property": ["r²SCAN single point with electric field gradients (10 atoms, 2,000 k-points): 85 s on 16 vCPUs (Intel Xeon).", "r²SCAN single point with electric field gradients on a coarser k-mesh as a check (10 atoms, 864 k-points): 1.9 min on 4 vCPUs (Intel Xeon).", "r²SCAN single point (10 atoms, 400 k-points): 18 s on 16 vCPUs (AMD EPYC).", "Together these used 35 vCPU-minutes."]}}